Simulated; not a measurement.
{"formula": "OsCl4", "space_group": "Cmmm", "property": "band gap", "method": {"name": "HSE06, without phonons or spin–orbit coupling", "program": "dft", "known_error": "In our one test on a magnet of a 4d or 5d metal HSE06's gap was about 2 eV wider than the measured one, and in 44 magnetic insulators of 3d metals it missed by 0.7 eV on average."}, "notes": ["Whether the gap is direct is judged in the zone of the magnetic cell, which is twice as large as the crystal's primitive cell and folds its bands.", "Spin–orbit coupling, which is left out, may change this gap.", "The remaining notes are on the crystal's structure and ground state.", "The magnetic orders were compared without spin–orbit coupling, which is strong on Os, and can change which is lowest.", "r²SCAN+rVV10 can choose the wrong magnetic order, or give one to a crystal that really has none."], "caution": "The crystal's structure or ground state is in some doubt; see the notes after the results.", "values": {"band_gap_eV": 1.94, "gap_type": "indirect", "least_direct_gap_eV": 2.09, "band_gap_with_spin_orbit_eV": null}, "structure": {"cell": {"a": 7.949, "b": 8.169, "c": 3.585}, "sites": [["Os", "2a", 0, 0, 0], ["Cl", "4g", 0.2846, 0, 0], ["Cl", "4j", 0, 0.1911, 0.5]], "relaxed_in": "r²SCAN+rVV10", "starting_structure": "a calculated one from the Materials Project"}, "ground_state": {"method": "r²SCAN+rVV10", "program": "dft", "energy_above_hull_meV_per_atom": 0, "band_gap_eV": 0.91, "band_gap_with_spin_orbit_eV": 0.9, "magnetic_order": "antiferromagnetic"}, "notes_on_the_results": {"notes": ["HSE06 with spin–orbit coupling isn't set up here for magnets. The change that the coupling makes in r²SCAN+rVV10 would leave a gap of 1.93 eV, but what it does to this partly filled shell there needn't hold in HSE06.", "The remaining notes are on the crystal's structure and ground state.", "Learned potentials relaxed some other structures of this formula and put them higher, and DFT didn't calculate them, so one may still be lower.", "By the formula's charges, its Os has four 5d electrons, and in an octahedron spin–orbit coupling usually leaves such an ion with no moment (J = 0). So the real crystal may well have no moments on Os, and no order of them. In our tests K₂OsBr₆ and Ba₂YIrO₆ kept their moments even with the coupling, though both are really non-magnetic (Warzanowski et al., doi:10.1103/PhysRevB.108.125120, 2023; and Hammerath et al., arXiv:1707.06027, 2017)."]}, "run_times": {"this_property": ["HSE06 single point with band energies (10 atoms, 32 k-points, bands at 3 k-points, spin-polarised): 20 s on 16 vCPUs (AMD EPYC)."]}}